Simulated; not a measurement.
{"formula": "Yb2Ge2O7", "space_group": "Fd-3m", "property": "relaxed structure and formation energy", "method": {"name": "r²SCAN", "program": "our DFT code", "known_error": "On oxides and halides in our tests, it missed measured formation enthalpies by 0.07 eV per atom and volumes by 1% on average."}, "notes": ["A learned potential took the relaxation's first steps, and DFT finished it. No distortion of lower symmetry was looked for, except any that an order of spins or orbitals brings, so the crystal may be unstable against one.", "The values with spin–orbit coupling rest on a further run, with no atom moved and the spins started along c. All the others leave it out. In our tests on six compounds, our DFT code and VASP differed by 0.01 eV per atom on average in the coupling's effect on the formation energy.", "The hull is built from a list of measured and predicted phases of these elements, in the same method. Most of those were relaxed by a learned potential and then loosely by DFT, which in a few left the potential's cell as it was.", "A label such as O1 counts that element's sites, in the structure's order.", "The formation energy is relative to fcc Yb, diamond Ge and O₂ molecules.", "r²SCAN binds trivalent Yb too weakly, by about 0.6 eV for each Yb atom beyond its usual error, and divalent YbCl₂ by 0.4, in our tests against measurement. It also puts Yb's filled 4f levels too high, which narrows the gap of a compound of divalent Yb or closes it.", "Beside the open 4f shell of trivalent Ce, Eu or Yb, the gap in r²SCAN usually opens at the 4f levels, and was 4 to 8 times too narrow in our tests on five oxides.", "With spin–orbit coupling a gap in r²SCAN is usually too narrow, so it needn't be nearer the real one than the gap without.", "r²SCAN can choose the wrong magnetic order, or give one to a crystal that really has none."], "caution": "Some of these results are doubtful; see the notes after them.", "structure": {"origin_choice": 2, "cell": {"a": 9.83}, "sites": [["Yb", "16c", 0, 0, 0], ["Ge", "16d", 0.5, 0.5, 0.5], ["O", "8a", 0.125, 0.125, 0.125], ["O", "48f", 0.4222, 0.125, 0.125]], "relaxed_in": "r²SCAN", "before_relaxation": {"source": "a measured one from the Crystallography Open Database", "space_group": "Fd-3m", "origin_choice": 2, "cell": {"a": 9.827}, "sites": [["Yb", "16c", 0, 0, 0], ["Ge", "16d", 0.5, 0.5, 0.5], ["O", "8a", 0.125, 0.125, 0.125], ["O", "48f", 0.4233, 0.125, 0.125]]}}, "values": {"formation_energy_eV_per_atom": -2.673, "energy_above_hull_meV_per_atom": 0, "cohesive_energy_eV_per_atom": 5.55, "band_gap_eV": 0.81, "gap_is_direct": true, "least_direct_gap_eV": 0.81, "density_g_per_cm3": 8.44, "volume_Å3_per_atom": 10.79, "magnetic_order": "ferromagnetic", "kind_of_order_is_decided_in_this_method": false, "net_moment_μB_per_formula_unit": 2.0, "formation_energy_with_spin_orbit_eV_per_atom": -2.693, "band_gap_with_spin_orbit_eV": 0.63, "dimensions_of_bonding": 3, "is_polar": false, "nearest_neighbours_Å": {"Ge–O": 1.9, "Yb–O": 2.13}, "neighbours": {"Yb": "8 O (2 at 2.13 and 6 at 2.43 Å, the nearest two 180° apart)", "Ge": "6 O at 1.90 Å [GeO₆ octahedron, angles 84 to 96°]", "O1": "4 Yb at 2.13 Å", "O2": "2 Ge at 1.90 Å (132° apart) and 2 Yb at 2.43 Å"}, "shortest_distances_of_other_pairs_Å": {"Yb–Yb": 3.48, "Yb–Ge": 3.48, "Ge–Ge": 3.48}, "lowest_mixture_of_other_formulas": [{"formula": "Yb2GeO5", "space_group": "Pnma", "share_of_atoms": 0.727, "formation_energy_eV_per_atom": -2.906, "structure_is_by_analogy": true}, {"formula": "GeO2", "space_group": "P4_2/mnm", "share_of_atoms": 0.273, "formation_energy_eV_per_atom": -1.818, "structure_is_from": "the Materials Project"}], "energy_above_that_mixture_meV_per_atom": -64}, "measured": ["Measured at an unlisted temperature: a = 9.827 Å (Zhurnal Strukturnoi Khimii 29, 150, 1988; COD 1539752). The relaxed volume is 0.1% larger. In the measured cell, the relaxed fractional coordinates put every atom within 0.02 Å of its measured place.", "The measured magnetic order is antiferromagnetic, in a Γ₅ pattern, with k = (0, 0, 0), at 0.05 K, by neutron diffraction, on a powder (Hallas et al., arXiv:1602.03833, 2016).", "The measured Néel temperature is 0.57 K, by muon spin relaxation, on a pressed pellet (Hallas et al., arXiv:1602.03833, 2016).", "A real order can be non-collinear, or repeat over a longer distance than any of the few arrangements that are calculated.", "Measured: volume 10.78 Å³/atom (diffraction)."], "notes_on_the_results": {"notes": ["Through its 8 O, Yb shares edges with 6 Yb and 6 Ge. Through its 6 O, Ge shares edges with 6 Yb, and corners with 6 Ge (Ge–O–Ge 132°).", "Learned potentials relaxed some other structures of this formula and put them higher, and DFT didn't calculate them. The nearest are in space groups C2 and C2/m, and are estimated to lie about 60 and 65 meV per atom higher.", "The relaxed crystal is itself among the listed phases, one from the Materials Project, and the Materials Project or the COD lists a sample in its space group.", "The magnetic order is undecided, since the lowest states are too close to rank with confidence.", "The gap depends on the order: in r²SCAN and on the same k-points, another state, with opposed spins and no net moment, has a gap that is 0.08 eV wider.", "The band gap is direct, at Γ. Both edges of the gap belong to the minority spin."]}, "run_times": {"relaxation_and_ground_state": ["Our DFT code, r²SCAN single point, 5 runs (22 atoms): from 13 s (5×5×5 k-mesh, light settings) to 75 s (6×6×6 k-mesh, spin-polarised) on 4 vCPUs (AMD EPYC), summing to 3.4 min.", "Our DFT code, r²SCAN single point, 5 runs (spin-polarised): from 27 s (22 atoms, 5×5×5 k-mesh, light settings) to 1.9 min (44 atoms, 108 k-points) on 16 vCPUs (AMD EPYC), summing to 4.7 min.", "Our DFT code, r²SCAN relaxation (22 atoms, 4×4×4 k-mesh, spin-polarised, 6 steps): 47 s on 16 vCPUs (AMD EPYC).", "Our DFT code, r²SCAN single point with band energies (22 atoms, 6×6×6 k-mesh, bands at 30 k-points, spin-polarised): 34 s on 16 vCPUs (AMD EPYC).", "Our DFT code, r²SCAN single point with band energies, 2 runs (22 atoms, spin-polarised): 53 s (4×4×4 k-mesh, bands at 10 k-points) and 73 s (6×6×6 k-mesh, bands at 2 k-points) on 4 vCPUs (AMD EPYC).", "Our DFT code, r²SCAN+SOC single point with band energies, 2 runs (22 atoms, 4×4×4 k-mesh): 2.6 min (bands at 10 k-points) and 4.7 min (with a search for the band edges over many further k-points) on 16 vCPUs (AMD EPYC).", "Together these used 3.9 vCPU-hours."]}}